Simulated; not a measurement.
{"formula": "CoFe2(AsO4)2(OH)2·4H2O", "space_group": "P2_1/c", "property": "relaxed structure and formation energy", "method": {"name": "r²SCAN+U (U = 2.3 eV on Co and 2.5 eV on Fe)", "program": "dft", "known_error": "On oxides and halides with a U in our tests, it missed measured formation enthalpies by 0.03 eV per atom and volumes by 1% on average. Its competing phases and elements may have used any of our builds. Put on one zero, their energies agreed within 0.13 meV per atom in nine of ten, but about one magnetic run in fifty ended in another state."}, "notes": ["A learned potential took the relaxation's first steps, and DFT finished it. No distortion of lower symmetry was looked for, except any that an order of spins or orbitals brings, so the crystal may be unstable against one.", "The hull is built from a list of measured and predicted phases of these elements, in the same method. Most of those were relaxed by a learned potential and then loosely by DFT, which in a few left the potential's cell as it was.", "The energies of the metals with a U, and of O₂, F₂ and Cl₂, each have a shift that is fitted to measured formation enthalpies.", "The formation energy leaves out zero-point energy, which matters with so much hydrogen.", "A label such as H1 counts that element's sites, in the structure's order.", "The relaxed crystal is itself among the listed phases, one from the Materials Project.", "In our tests on oxides, the gap in r²SCAN with a U missed measured ones by 0.5 eV on average, and was about as often too wide as too narrow.", "r²SCAN+U can choose the wrong magnetic order, or give one to a crystal that really has none."], "caution": "Some of these results are doubtful; see the notes after them.", "structure": {"cell": {"a": 10.297, "b": 9.607, "c": 5.582, "beta": 94.07}, "sites": [["Co", "2a", 0, 0, 0], ["Fe", "4e", 0.453, 0.1365, 0.3379], ["H", "4e", 0.0206, 0.745, 0.8206], ["H", "4e", 0.1266, 0.5514, 0.9504], ["H", "4e", 0.128, 0.2151, 0.2105], ["H", "4e", 0.2171, 0.5775, 0.7423], ["H", "4e", 0.4164, 0.6601, 0.5156], ["As", "4e", 0.2946, 0.0693, 0.8261], ["O", "4e", 0.0457, 0.1952, 0.1179], ["O", "4e", 0.1275, 0.5894, 0.7861], ["O", "4e", 0.147, 0.0035, 0.7564], ["O", "4e", 0.2927, 0.2452, 0.8194], ["O", "4e", 0.3531, 0.0072, 0.0985], ["O", "4e", 0.3995, 0.014, 0.6184], ["O", "4e", 0.4628, 0.7301, 0.4265]], "relaxed_in": "r²SCAN+U (U = 2.3 eV on Co and 2.5 eV on Fe)", "before_relaxation": {"source": "a calculated one from the Materials Project", "space_group": "P2_1/c", "cell": {"a": 10.443, "b": 9.693, "c": 5.638, "beta": 93.97}, "sites": [["Co", "2a", 0, 0, 0], ["Fe", "4e", 0.4506, 0.1358, 0.3384], ["H", "4e", 0.0212, 0.7472, 0.8198], ["H", "4e", 0.1259, 0.558, 0.9535], ["H", "4e", 0.1282, 0.2127, 0.2158], ["H", "4e", 0.2141, 0.5846, 0.7416], ["H", "4e", 0.4177, 0.6585, 0.5176], ["As", "4e", 0.2936, 0.0684, 0.8275], ["O", "4e", 0.0459, 0.1909, 0.1252], ["O", "4e", 0.1251, 0.5966, 0.7886], ["O", "4e", 0.146, 0.0008, 0.7543], ["O", "4e", 0.2903, 0.2462, 0.8197], ["O", "4e", 0.35, 0.0047, 0.1035], ["O", "4e", 0.4004, 0.0134, 0.6197], ["O", "4e", 0.4654, 0.7281, 0.4294]]}}, "values": {"formation_energy_eV_per_atom": -1.326, "energy_above_hull_meV_per_atom": 0, "band_gap_eV": 2.25, "gap_is_direct": true, "least_direct_gap_eV": 2.25, "density_g_per_cm3": 3.34, "volume_Å3_per_atom": 9.5, "magnetic_order": "ferrimagnetic", "kind_of_order_is_decided_in_this_method": false, "net_moment_μB_per_formula_unit": 3.0, "dimensions_of_bonding": 3, "is_polar": false, "nearest_neighbours_Å": {"H–O": 0.97, "As–O": 1.67, "Fe–O": 1.98, "Co–O": 2.03}, "neighbours": {"Co": "6 O (2 at 2.03, 2 at 2.11 and 2 at 2.17 Å) [CoO₆ octahedron, angles 87 to 93°]", "Fe": "6 O at 1.98 to 2.10 Å [FeO₆ octahedron, angles 75 to 96°]", "H1, H2, H3, H4 and H5": "1 O at 0.97 to 0.99 Å, facing 1 O at 1.79 to 1.87 Å (O–H···O 156 to 172°)", "As": "4 O at 1.67 to 1.72 Å [AsO₄ tetrahedron]", "O1 and O2": "2 H at 0.97 to 0.99 Å (105 to 107° apart) and 1 Co at 2.03 to 2.17 Å", "O3": "1 As at 1.67 Å and 1 Co at 2.11 Å (As–O–Co 123°)", "O4 and O5": "1 As at 1.69 to 1.70 Å and 1 Fe at 2.00 to 2.05 Å (As–O–Fe 120 to 124°)", "O6": "1 As at 1.72 Å and 2 Fe at 2.07 and 2.10 Å", "O7": "1 H at 0.98 Å and 2 Fe at 1.98 and 1.99 Å (Fe–O–Fe 126°)"}, "shortest_distances_of_other_pairs_Å": {"Fe–Fe": 3.29}, "lowest_mixture_of_other_formulas": [{"formula": "FeAsO4·2H2O", "space_group": "Pbca", "share_of_atoms": 0.573, "formation_energy_eV_per_atom": -1.339}, {"formula": "Co3(AsO4)2·8H2O", "space_group": "C2/m", "share_of_atoms": 0.294, "formation_energy_eV_per_atom": -1.231, "structure_is_from": "the Materials Project"}, {"formula": "FeO(OH)", "space_group": "Pnma", "share_of_atoms": 0.085, "formation_energy_eV_per_atom": -1.488, "structure_is_from": "the Materials Project"}, {"formula": "Co2(AsO4)(OH)", "space_group": "Pnnm", "share_of_atoms": 0.048, "formation_energy_eV_per_atom": -1.389, "structure_is_from": "the Materials Project"}], "energy_above_that_mixture_meV_per_atom": -4}, "notes_on_the_results": {"notes": ["Through its 6 O, Co shares corners with 2 As. Through its 6 O, Fe shares an edge with 1 Fe, and corners with 2 Fe (Fe–O–Fe 126°) and 4 As. Through its 4 O, As shares corners with 1 Co and 4 Fe.", "The formation energy is relative to Co's fitted energy, Fe's fitted energy, H₂ molecules, black As (not its usual form) and O₂'s fitted energy.", "Learned potentials relaxed some other structures of this formula and put them higher, and DFT didn't calculate them, so one may still be lower.", "The magnetic order is undecided, since the lowest states are too close to rank with confidence.", "Occupations of the d shells' natural orbitals, out of 1 for each spin, with U = 2.3 eV on Co and 2.5 eV on Fe: Co, majority 1.00 × 4, 0.99 and minority 1.00, 0.99, 0.11, 0.09, 0.04; Fe, majority 1.00 × 3, 0.99 × 2 and minority 0.26, 0.24, 0.09, 0.08, 0.06.", "The electrons with a U may settle in several states, and this is the lowest that a search found in this cell.", "The band gap is direct, at the zone-boundary point k = (0.5, 0, −0.5). Both edges of the gap belong to the minority spin. Here k is in the reciprocal axes of the conventional cell."]}, "run_times": {"relaxation_and_ground_state": ["The learned potential PET-OMat, first guess at the structure, which DFT may not use (58 atoms): 16 s on 4 vCPUs (AMD EPYC).", "r²SCAN+U single point, 28 runs: from 12 s (58 atoms, 16 k-points, light settings) to 1.7 min (58 atoms, 84 k-points, spin-polarised) on 16 vCPUs, summing to 13 min.", "r²SCAN+U search for the lowest filling of the orbitals, 2 runs (58 atoms, 4 k-points, spin-polarised, light settings): 76 s to 8.0 min each on 4 vCPUs (AMD EPYC).", "r²SCAN+U relaxation, 3 runs (spin-polarised): from 46 s (58 atoms, 16 k-points, 7 steps) to 58 s (116 atoms, 8 k-points, 7 steps) on 16 vCPUs (AMD EPYC), summing to 2.6 min.", "r²SCAN+U single point with band energies, 2 runs (58 atoms, 84 k-points, spin-polarised): 1.9 min (bands at 31 k-points) and 2.8 min (bands at 71 k-points) on 16 vCPUs (AMD EPYC).", "Together these used 6.0 vCPU-hours."]}}